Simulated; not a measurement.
{"material": "amorphous SiO₂/largely crystalline HfO₂ with an oxide layer of Mo, at 10.9×10¹⁴ cations/cm²", "family": "thinner and thicker dipole layers between amorphous silica and largely crystalline hafnia", "design": {"dopant": "Mo", "codopant": null, "share": 50, "cations": 12}, "added_cations_1e14_per_cm2": {"Mo": 10.88}, "method": "Learned potentials made this structure. NEP89 quenched the two films, and PET-MAD relaxed them, and then, with every mass set to 25 u, melted the middle of the stack at 5000 K, held it at 3200 K for 4.5 ps, cooled it to 1400 K in 9 ps and then to 100 K, and relaxed it. r²SCAN at 500 eV (PAW, Γ point, dipole correction) then relaxed it for up to 12 steps, towards 0.12 eV/Å. Atoms tagged 0 stayed where the potentials put them, and those tagged 2 moved as one body. The undoped stacks' and crystalline oxides' values were calculated beforehand in the DFT code, with the same PAW files. A threshold shift is the vacuum step of a blank, which is the same stack with a layer of HfO₂, less this stack's. The blank's layer has as many cations as this one. What HSE06 adds to the blank is taken from a blank with eight. No cell was tested for whether bonds still join the silica to the hafnia.", "check_against_measurements": "At this dose the method failed its check. With La, Al and Y, mean shifts from the blank were 0.37 V off, where predicting no shift gives 0.29, though the three came out in the measured order. From the stack with no layer, which wasn't the check's zero, they were 0.20 V off. The measured values were interpolated or scaled from other doses, and the other elements and quantities are unchecked at this one. No measured shift was compared for Mo.", "limits": "There is no silicon channel, gate metal or fixed charge, and the layer was put at the interface by hand. The potentials have no explicit long-range electrostatics. PET-MAD's energies favour large dipoles more than r²SCAN's do, so it probably exaggerates differences between layers. The slab's free faces can set its gap. The melt's height is fixed by an assumed volume for each oxide, which the added thickness mostly repeats.", "note": "This is one small glass. Its step scatters from glass to glass by 0.6 to 1.2 V, depending on the layer, so only the mean of many is a prediction. A state's shares are as the DFT code divides it among the atoms, and another division would give other shares.", "zero_of_the_shifts": "The blank only adds HfO₂ to HfO₂, which should shift nothing, yet its vacuum step lies 0.41 ± 0.05 V from that of the stack with no layer, for an unknown cause. So the zero of these shifts is unsure by about that much, and those from the blank were mostly more negative than the measured ones.", "threshold_shift_of_all_cells_V": {"mean": -0.455, "standard_error": 0.092, "cells": 126, "mean_from_the_stack_with_no_layer": -0.041}, "r2SCAN": {"vacuum_step_hafnia_less_silica_eV": 1.905, "slab_gap_eV": 0.551, "highest_filled_state_shares": {"Si": 0.0, "O": 0.96, "Hf": 0.04, "Mo": 0.0}, "lowest_empty_state_shares": {"Si": 0.03, "O": 0.38, "Hf": 0.0, "Mo": 0.59}, "threshold_shift_V": -2.644, "largest_force_left_eV_per_angstrom": 0.168, "dopants": {"Mo": {"effective_coordination_number": 3.97, "oxygen_bond_angstrom": 1.788, "share_of_its_oxygens_on_Si": 0.17, "share_of_its_oxygens_on_Hf": 0.43}}, "Si_O_Si_bridges": 44, "oxygens_on_one_Si": 8, "O_O_bonds": 0}, "structure_from_the_learned_potentials": {"cell_angstrom": [10.5, 10.5, 34.0], "elements": "Si O O Si Si Si Si O O Si Si O Si O O O O O O Si O O Si O O O O Si O Si O Si O O O O O O Si O O O Si O Si O Si Si O Si O Si Si O O Si O O O O O O O Si O Si O O O O O O O O O O Hf O O O O O O Hf Hf O Hf Hf Hf Hf O Hf O O Hf Hf Hf O O O O O O Hf Hf O O O O O O O Hf O O Hf O O O O O Hf O Hf O O O O O O O Hf O Hf O Hf Hf O O O Hf O Hf Hf O Mo O O O O Mo O O O O O Mo O O O O Mo O O O Mo Mo O O O O O O Mo O O O O O O O Mo Mo O O Mo O O Mo O O Mo", "tags": "111001111100101010001101100110101000101010111000011100101001101101110101111211211211111112111211211121221121112122111221211122121221121121112211111111111111111111111111111111111111111111111111", "positions_angstrom": [[9.805, 1.029, 11.149], [3.308, 5.027, 10.401], [0.669, 8.324, 13.148], [3.596, 3.694, 6.722], [5.059, 10.08, 8.542], [8.003, 1.232, 13.326], [4.002, 5.048, 11.84], [7.117, 7.67, 12.299], [2.714, 7.79, 14.718], [3.657, 7.376, 13.501], [6.963, 6.134, 8.309], [6.933, 4.547, 8.6], [6.258, 6.451, 12.904], [4.485, 0.013, 5.331], [4.414, 3.51, 12.245], [4.47, 0.942, 7.846], [1.199, 10.441, 14.831], [0.477, 1.61, 7.989], [4.698, 9.013, 7.394], [1.615, 8.083, 7.181], [0.832, 4.826, 11.751], [10.202, 5.704, 9.401], [4.222, 6.594, 6.675], [10.397, 2.509, 11.088], [7.74, 3.833, 10.991], [10.227, 4.294, 7.331], [6.672, 10.283, 8.708], [3.78, 9.803, 11.39], [3.214, 2.338, 10.298], [5.058, 1.201, 6.328], [7.223, 10.42, 13.896], [3.952, 9.093, 5.93], [10.091, 0.134, 9.836], [4.401, 7.62, 5.394], [2.312, 8.982, 5.971], [0.42, 6.954, 7.108], [3.125, 5.977, 12.856], [8.428, 6.353, 7.607], [2.984, 3.73, 9.507], [5.656, 6.439, 7.417], [4.008, 8.597, 12.476], [4.059, 3.789, 8.269], [4.538, 2.22, 11.224], [4.386, 0.742, 11.922], [7.118, 3.238, 9.593], [4.502, 2.638, 5.878], [7.608, 0.792, 7.809], [0.862, 3.185, 7.806], [8.03, 2.126, 8.681], [8.122, 7.403, 11.032], [3.494, 4.646, 20.045], [0.09, 5.977, 10.908], [9.959, 5.845, 7.847], [2.048, 3.235, 6.706], [9.199, 8.637, 11.019], [10.395, 0.1, 8.243], [7.222, 7.033, 9.711], [1.39, 3.783, 9.233], [3.802, 5.15, 6.073], [2.177, 9.715, 11.092], [0.96, 4.571, 18.121], [8.996, 0.065, 7.38], [9.307, 3.848, 13.093], [7.769, 3.904, 12.629], [0.916, 9.347, 7.982], [0.192, 3.484, 12.366], [5.808, 2.428, 10.201], [4.485, 9.575, 9.955], [6.688, 1.162, 6.493], [1.018, 7.308, 10.795], [2.917, 7.122, 7.589], [9.742, 8.843, 15.317], [3.771, 10.227, 24.515], [7.126, 7.989, 15.306], [9.632, 2.785, 23.684], [6.758, 0.234, 28.669], [5.69, 6.977, 16.429], [9.55, 0.032, 24.055], [8.688, 6.01, 27.028], [0.372, 0.984, 21.839], [9.936, 3.7, 19.946], [9.952, 3.97, 26.287], [9.047, 5.841, 21.426], [6.43, 2.322, 21.896], [9.938, 4.206, 22.344], [1.562, 2.077, 19.062], [4.517, 9.44, 20.999], [3.036, 4.623, 22.339], [0.146, 2.279, 25.244], [5.285, 5.81, 27.538], [9.01, 7.66, 24.842], [5.591, 2.265, 25.691], [4.068, 5.094, 24.058], [3.598, 9.401, 27.496], [5.294, 6.747, 24.109], [10.34, 5.908, 25.692], [7.624, 7.588, 26.322], [3.919, 2.347, 24.484], [0.904, 8.365, 24.165], [5.106, 6.714, 20.466], [6.67, 4.811, 28.512], [3.734, 3.26, 17.763], [0.39, 7.511, 26.792], [5.518, 9.852, 27.478], [8.789, 7.424, 22.764], [6.191, 8.387, 25.033], [7.432, 2.676, 26.579], [6.968, 6.39, 23.022], [4.496, 8.563, 16.733], [3.072, 2.556, 21.64], [2.01, 2.473, 26.413], [8.048, 0.986, 21.58], [2.762, 0.545, 26.241], [6.083, 7.881, 27.648], [2.915, 6.671, 22.303], [6.932, 5.368, 21.23], [6.23, 6.01, 25.76], [6.403, 0.266, 25.861], [4.644, 4.097, 26.515], [7.612, 9.212, 22.945], [3.531, 6.542, 28.04], [2.917, 4.041, 25.454], [5.06, 0.527, 22.133], [6.074, 10.041, 23.84], [8.566, 9.267, 26.94], [9.91, 0.802, 26.384], [6.868, 7.505, 17.9], [8.922, 2.397, 28.618], [4.28, 6.121, 17.764], [1.858, 5.636, 26.006], [4.478, 1.288, 27.065], [3.683, 2.444, 19.723], [6.902, 4.763, 19.196], [8.2, 0.926, 27.499], [2.728, 9.826, 21.968], [10.235, 9.289, 25.648], [8.324, 4.053, 27.713], [5.392, 4.235, 21.952], [1.516, 0.93, 24.46], [4.915, 8.452, 22.752], [2.481, 7.669, 26.796], [1.476, 9.6, 26.544], [2.657, 8.316, 23.39], [2.939, 1.103, 23.094], [1.896, 6.691, 19.594], [3.717, 6.333, 19.434], [6.666, 5.199, 16.342], [2.104, 9.96, 17.338], [1.129, 4.834, 21.307], [1.083, 2.706, 13.455], [8.056, 9.479, 15.3], [4.58, 0.632, 16.774], [9.119, 6.22, 11.57], [9.45, 1.238, 18.939], [8.95, 9.226, 19.023], [8.3, 1.005, 11.727], [0.88, 7.712, 15.341], [7.12, 5.187, 13.367], [0.302, 6.225, 14.819], [9.647, 6.437, 18.934], [5.18, 6.921, 14.113], [4.11, 2.356, 16.282], [5.354, 5.92, 11.677], [3.707, 8.437, 19.253], [7.724, 10.282, 16.728], [3.681, 9.782, 17.854], [0.688, 1.547, 14.94], [6.328, 2.594, 17.356], [0.209, 1.968, 16.572], [4.983, 3.243, 15.143], [9.87, 8.877, 21.749], [2.529, 2.091, 15.469], [7.1, 2.572, 13.305], [9.459, 0.08, 22.273], [3.761, 0.396, 19.412], [8.938, 3.615, 17.459], [6.188, 9.69, 19.737], [6.418, 1.726, 23.87], [7.915, 3.687, 21.796], [7.54, 7.519, 20.78], [9.309, 1.266, 14.326], [7.234, 4.027, 17.607], [10.43, 2.539, 18.584], [0.097, 0.163, 12.272], [3.553, 7.567, 25.092], [7.47, 8.5, 19.315], [9.957, 5.694, 23.709], [1.112, 7.493, 16.983], [0.523, 8.958, 11.6], [5.551, 2.3, 20.1], [1.731, 3.814, 23.735], [0.417, 5.47, 19.511]]}, "structure_after_r2SCAN": {"cell_angstrom": [10.5, 10.5, 34.0], "elements": "Si O O Si Si Si Si O O Si Si O Si O O O O O O Si O O Si O O O O Si O Si O Si O O O O O O Si O O O Si O Si O Si Si O Si O Si Si O O Si O O O O O O O Si O Si O O O O O O O O O O Hf O O O O O O Hf Hf O Hf Hf Hf Hf O Hf O O Hf Hf Hf O O O O O O Hf Hf O O O O O O O Hf O O Hf O O O O O Hf O Hf O O O O O O O Hf O Hf O Hf Hf O O O Hf O Hf Hf O Mo O O O O Mo O O O O O Mo O O O O Mo O O O Mo Mo O O O O O O Mo O O O O O O O Mo Mo O O Mo O O Mo O O Mo", "tags": "111001111100101010001101100110101000101010111000011100101001101101110101111211211211111112111211211121221121112122111221211122121221121121112211111111111111111111111111111111111111111111111111", "positions_angstrom": [[9.853, 1.006, 11.177], [3.337, 5.024, 10.414], [0.659, 8.233, 13.201], [3.596, 3.694, 6.722], [5.059, 10.08, 8.542], [8.145, 1.262, 13.423], [4.036, 5.058, 11.859], [7.162, 7.66, 12.297], [2.793, 7.857, 14.726], [3.742, 7.393, 13.537], [6.963, 6.134, 8.309], [6.933, 4.547, 8.6], [6.301, 6.446, 12.92], [4.485, 0.013, 5.331], [4.429, 3.511, 12.25], [4.47, 0.942, 7.846], [1.259, 10.471, 14.89], [0.477, 1.61, 7.989], [4.698, 9.013, 7.394], [1.615, 8.083, 7.181], [0.888, 4.811, 11.729], [10.224, 5.721, 9.392], [4.222, 6.594, 6.675], [10.486, 2.468, 11.138], [7.771, 3.816, 10.997], [10.227, 4.294, 7.331], [6.672, 10.283, 8.708], [3.816, 9.786, 11.412], [3.228, 2.342, 10.301], [5.058, 1.201, 6.328], [7.4, 10.438, 14.012], [3.952, 9.093, 5.93], [10.068, 0.16, 9.82], [4.401, 7.62, 5.394], [2.312, 8.982, 5.971], [0.42, 6.954, 7.108], [3.181, 6.001, 12.879], [8.428, 6.353, 7.607], [2.988, 3.735, 9.521], [5.656, 6.439, 7.417], [4.105, 8.592, 12.48], [4.059, 3.789, 8.269], [4.551, 2.222, 11.236], [4.404, 0.741, 11.914], [7.128, 3.241, 9.606], [4.502, 2.638, 5.878], [7.608, 0.792, 7.809], [0.862, 3.185, 7.806], [8.03, 2.126, 8.681], [8.158, 7.388, 11.034], [3.635, 4.638, 20.153], [0.13, 5.958, 10.905], [9.959, 5.845, 7.847], [2.048, 3.235, 6.706], [9.252, 8.61, 11.003], [10.395, 0.1, 8.243], [7.243, 7.026, 9.71], [1.39, 3.783, 9.233], [3.802, 5.15, 6.073], [2.212, 9.661, 11.148], [0.812, 4.642, 18.39], [8.996, 0.065, 7.38], [9.378, 3.887, 13.073], [7.832, 3.898, 12.646], [0.916, 9.347, 7.982], [0.272, 3.474, 12.402], [5.816, 2.432, 10.2], [4.481, 9.578, 9.947], [6.688, 1.162, 6.493], [1.067, 7.286, 10.794], [2.917, 7.122, 7.589], [9.85, 8.831, 15.458], [3.796, 10.033, 24.555], [7.195, 7.972, 15.374], [9.753, 2.544, 23.758], [6.819, 0.052, 28.772], [5.774, 6.982, 16.612], [9.693, -0.15, 24.146], [8.749, 5.829, 27.132], [0.628, 0.839, 22.008], [9.978, 3.633, 20.164], [10.013, 3.788, 26.391], [9.406, 5.745, 21.418], [6.625, 2.156, 22.026], [10.141, 4.035, 22.525], [1.695, 2.148, 19.188], [4.646, 9.242, 21.125], [3.139, 4.523, 22.454], [0.208, 2.106, 25.39], [5.346, 5.629, 27.642], [9.09, 7.504, 24.957], [5.646, 2.102, 25.816], [4.15, 4.903, 24.187], [3.659, 9.22, 27.6], [5.382, 6.569, 24.208], [10.396, 5.729, 25.822], [7.685, 7.407, 26.426], [3.959, 2.136, 24.612], [0.982, 8.175, 24.25], [5.077, 6.887, 20.543], [6.731, 4.63, 28.616], [3.845, 3.239, 17.842], [0.451, 7.33, 26.896], [5.579, 9.671, 27.582], [8.932, 7.342, 22.894], [6.283, 8.21, 25.118], [7.493, 2.495, 26.682], [7.135, 6.278, 23.12], [4.62, 8.585, 16.82], [3.247, 2.452, 21.74], [2.071, 2.292, 26.517], [8.251, 0.911, 21.675], [2.823, 0.364, 26.344], [6.144, 7.699, 27.752], [3.094, 6.569, 22.462], [7.04, 5.236, 21.377], [6.288, 5.83, 25.847], [6.464, 0.084, 25.964], [4.705, 3.916, 26.618], [7.761, 9.1, 23.065], [3.592, 6.36, 28.144], [2.984, 3.867, 25.566], [5.279, 0.339, 22.168], [6.175, 9.876, 23.944], [8.627, 9.086, 27.043], [9.971, 0.62, 26.487], [7.044, 7.459, 17.968], [8.984, 2.216, 28.721], [4.301, 6.168, 17.886], [1.92, 5.455, 26.109], [4.539, 1.106, 27.168], [3.878, 2.452, 19.846], [6.962, 4.767, 19.297], [8.261, 0.745, 27.602], [2.875, 9.682, 22.042], [10.299, 9.108, 25.786], [8.385, 3.872, 27.817], [5.494, 4.212, 22.033], [1.584, 0.77, 24.582], [5.05, 8.308, 22.871], [2.542, 7.488, 26.9], [1.538, 9.419, 26.648], [2.767, 8.219, 23.544], [2.948, 0.975, 23.18], [1.901, 6.669, 19.798], [3.703, 6.338, 19.567], [6.724, 5.178, 16.436], [2.204, 10.044, 17.389], [1.285, 4.741, 21.457], [1.191, 2.765, 13.496], [8.143, 9.441, 15.42], [4.688, 0.625, 16.714], [9.158, 6.202, 11.557], [9.602, 1.272, 18.981], [9.026, 9.293, 19.232], [8.375, 0.999, 11.801], [1.007, 7.762, 15.481], [7.18, 5.189, 13.361], [0.457, 6.248, 15.016], [9.708, 6.658, 19.073], [5.248, 6.922, 14.122], [4.265, 2.352, 16.365], [5.402, 5.903, 11.684], [3.64, 8.47, 19.288], [7.8, 10.223, 16.852], [3.76, 9.787, 17.955], [0.869, 1.617, 15.047], [6.355, 2.587, 17.43], [0.325, 2.029, 16.65], [5.096, 3.243, 15.187], [10.001, 8.79, 21.829], [2.644, 2.133, 15.516], [7.193, 2.573, 13.349], [9.655, -0.018, 22.385], [3.978, 0.441, 19.391], [8.977, 3.613, 17.575], [6.288, 9.483, 19.805], [6.489, 1.599, 23.973], [8.043, 3.643, 22.0], [7.696, 7.364, 20.918], [9.472, 1.387, 14.342], [7.282, 4.014, 17.71], [10.566, 2.617, 18.736], [0.14, 0.093, 12.267], [3.656, 7.388, 25.207], [7.648, 8.375, 19.458], [9.974, 5.519, 23.832], [1.34, 7.55, 17.102], [0.561, 8.89, 11.665], [5.737, 2.285, 20.229], [1.79, 3.652, 23.809], [0.296, 5.56, 19.822]]}, "run_times": ["melt and quench of 2 cells with the learned potential PET-MAD, 64 runs (192 atoms): 2,609 to 7,186 s each on 4 vCPUs (AMD EPYC, Intel Xeon).", "r²SCAN relaxation, 127 runs (192 atoms): 134 to 1,825 s each on 16 vCPUs (AMD EPYC, Intel Xeon).", "HSE06 single point, 4 runs (192 atoms): 673 to 874 s each on 16 vCPUs (AMD EPYC)."]}